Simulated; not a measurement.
{"formula": "ZrO2", "space_group": "Pbca", "property": "large polarons", "method": {"name": "r²SCAN, by Fröhlich's model and Feynman's solution of it, from the band masses, the Born charges and the vibrations at Γ", "program": "dft", "known_error": "In our tests on six simple semiconductors and halides, the electrons' coupling lay within 20% of the value that follows from measurements in five (listed by Devreese, arXiv:cond-mat/0004497) and was half of it in CuCl (whose measured phonon we took from memory), and holes, edges of d or f bands and compounds of Pb, Bi or Po weren't tested."}, "notes": ["Masses are in electron masses, at the polar phonons' energy from each band edge, and α is the Fröhlich coupling. The model leaves out short-range forces, which can trap a carrier whatever its α.", "Here k is in the reciprocal vectors of the cell that is given.", "The remaining notes are on the crystal's structure and ground state.", "The gap in r²SCAN is typically 20 to 30% too narrow, by our tests."], "values": {"electron_frohlich_coupling": 2.74, "electron_polaron_binding_meV": 232, "electron_polaron_mass_m_e": 3.1, "hole_frohlich_coupling": null, "hole_polaron_binding_meV": null, "hole_polaron_mass_m_e": null, "mean_longitudinal_polar_phonon_meV": 81}, "structure": {"cell": {"a": 5.099, "b": 10.092, "c": 5.27}, "sites": [["Zr", "8c", 0.247, 0.1155, 0.0342], ["O", "8c", 0.0022, 0.0222, 0.7388], ["O", "8c", 0.1277, 0.7104, 0.3742]], "relaxed_in": "r²SCAN", "starting_structure": "a calculated one from the Materials Project"}, "ground_state": {"method": "r²SCAN", "program": "dft", "energy_above_hull_meV_per_atom": 13, "magnetic_order": "none"}, "notes_on_the_results": {"notes": ["ε∞ is 5.08 and ε₀ is 24.4, and 1/ε∞ − 1/ε₀, as a mean over directions, is 0.156. The longitudinal polar modes that screen most lie between 71 and 96 meV.", "Electrons, at a point near k = (0.38, 0, 0.13): the conductivity mass is 1.6, and α uses ⟨√m⟩² = 1.8. Summed over the polar modes, α is 2.74, and with a mean phonon of 82 meV the length √(ħ/2mω) is 5.1 Å. The polaron is bound by 232 meV, and its mass is 3.1. With the band's anisotropy, the coupling adds to the polaron's mass, to first order, as α = 3.14 would in a round band. By direction and band, the masses run from about 1.0 to 4.6 or more, so one mass stands for them only roughly. So heavy a carrier, with so short a length, may really be a small polaron, which this model doesn't describe. Another valley at Γ, 0.13 eV further from the gap, is left out.", "Holes, at a point near k = (0, 0, 0.07): the conductivity mass is 3.4, and α uses ⟨√m⟩² = 3.5, over 2 bands. Summed over the polar modes, α is 3.77, and with a mean phonon of 82 meV the length √(ħ/2mω) is 3.7 Å. The polaron is bound by 325 meV, and its mass is 9.0. With the band's anisotropy, the coupling adds to the polaron's mass, to first order, as α = 4.23 would in a round band. The bands' mixing, which is left out, would make the polaron heavier. By direction and band, the masses run from about 1.9 to 9.6 or more, so one mass stands for them only roughly. So heavy a carrier, with so short a length, may really be a small polaron, which this model doesn't describe. None of these numbers for the holes counts as a value, since in r²SCAN another valley, or a flat stretch of the band, lies within 0.05 eV of their edge, and the model leaves that out. By another interpolation of the bands, summed over the whole zone with any other valleys, the conductivity mass is about 3.1 instead.", "Each band within 0.12 eV of an edge is calculated out to 0.4 Å⁻¹ from it, and interpolated smoothly between the calculated directions. The conductivity mass is from the carriers' mean squared speed in those bands, by Boltzmann's weights. Their kT is set to two fifths of the phonons' energy, so that a parabolic band's current would be carried at that energy.", "For the coupling and the range of masses, a band is taken as a parabola in each direction, which understates α and the polaron's mass where it flattens further out. Where it doesn't reach the phonons' energy, the parabola is fitted where it comes nearest to that, and is rough. In the coupling, a split-off band counts by its Boltzmann factor at 300 K, or is left out if it's over 0.04 eV away and flat in some direction. A polaron's mass is the conductivity mass times the factor that Feynman's whole solution gives for the ellipsoid that best fits its band.", "The remaining notes are on the crystal's structure and ground state.", "The crystal lies 13 meV per atom above another structure of this formula, a measured one (COD 2300296) in space group P2_1/c."]}, "run_times": {"this_property": ["r²SCAN DFPT Γ-point phonons, permittivity and Born charges with their ground state (24 atoms, 48 k-points): 9.2 min on 16 vCPUs (AMD EPYC).", "r²SCAN single point with band energies, 2 runs (24 atoms, 48 k-points): 21 s (bands at 106 k-points) and 27 s (bands at 197 k-points) on 16 vCPUs.", "r²SCAN single point with band energies, 4 runs (24 atoms, 48 k-points): from 9 s to 19 s (both of those: bands at 1 k-point) on 4 vCPUs, summing to 48 s.", "Together these used 2.7 vCPU-hours."]}}